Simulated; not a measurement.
{"material": "rutile TiO₂, as a (111) film at +1% biaxial strain", "wanted": "its permittivity, soft modes and gap, as a capacitor's dielectric", "series": ["rutile TiO₂, as a (hkl) film at +1% biaxial strain: the film's plane changes", "rutile TiO₂, as a (111) film under biaxial strain: the strain changes"], "method": "Plane-wave PAW DFT in VASP 6.6.1 (a patched build, r10), at 0 K and without spin, in a neutral periodic cell, Ti₈O₁₆. It has a cutoff of 600 eV, mostly the GW potentials, a correction for Pulay stress, and 16 k-points, moved a quarter of a step off Γ. The learned potential PET-MAD searched for distortions from 33 shaken starts, and PBEsol relaxed its lowest minimum. Each functional relaxed the atoms and the lattice itself, and went on downhill wherever a vibration at Γ was unstable, alone or with a strain, whose stiffness was taken from the learned potential. So only distortions with this cell's period were tried. The film is a bulk cell with no surfaces, which can stretch and shear out of its plane. Its strain is counted from the stress-free cell's lattice in the same functional, made tetragonal at its own volume, and is positive in tension. Force constants are by central differences: along all 69 directions in PBEsol, and along the soft and polar ones (13 in r²SCAN+rVV10 and 15 in the LDA) in the others, with PBEsol's between the rest. Optical permittivities and Born charges are by perturbation theory, which VASP doesn't have for meta-GGAs. So each permittivity that is labelled r²SCAN+rVV10 has that functional's structure and forces, but PBEsol's optical part and Born charges on that structure. For fields of 1 MV/cm, the atoms are relaxed at fixed strain under the field's forces on their zero-field Born charges, with the symmetry that the field leaves. Gaps are on a finer mesh through Γ. A hybrid's is for the r²SCAN+rVV10 structure, as PBEsol's gap there plus the hybrid's change from it on a coarse mesh. The dielectric-dependent hybrid is PBE0 with its share of exact exchange set to 1 over PBEsol's mean optical permittivity there.", "definitions": "Permittivities are relative and at fixed strain, for one domain with classical ions at 0 K, and have no part from moving walls, hopping defects or carriers. a, b and c are the conventional axes of the ideal rutile structure, as this cell deforms them. Where it shears them, values along a, b and c are along the three perpendicular directions that lie nearest to them. A mean is a third of the trace. A numerical range is for every force constant being 0.1 eV/Å² stiffer or softer, and a permittivity is given as over a value where a direction that carries a dipole is too flat to resolve. The permittivity between two fields is the change in electric displacement over the change in field, each applied to the relaxed cell. An axis's soft mode is the lowest transverse vibration that gives at least a tenth of the ions' permittivity along it, or else the one that gives most. Where several give about a tenth, a slight change in the forces can change which that is. Even with no strain, a film's plane can split equal vibrations, and so their share. A negative frequency is an imaginary one. A polar distortion is one that allows a polarisation which the ions on their ideal sites wouldn't, and may be only a dopant's off-centring. Shifts are from the nearest ideal sites, less the anions' mean shift. Their polarisation has no part from the electrons, and includes that of the atoms that move around a dopant or vacancy, which isn't ferroelectricity. Space groups hold within 0.012 Å, and coordinations are Hoppe's effective ones. A cell's framework is the bonds of the cations on Ti's sites, up to 1.3 times each one's mean length. The cell counts as its phase while it keeps most of the ideal framework's bonds, gains few others, and keeps roughly its shape, so it may be tilted, distorted, or rebuilt around a dopant.", "known_errors": ["Against measurements, where the first method is judged by marks that were set beforehand. In these checks alone, a cell with any polar distortion counts as having a 1/ε of 0, since none of the measured crystals is ferroelectric.", "1/ε of rutile, anatase, SnO₂ and GeO₂ at room temperature, in r²SCAN+rVV10, PBEsol and the LDA: 7 values are off by a mean 27%, 31% and 21%, or with signs −23%, −31% and −19% (mark 20%). That misses.", "1/ε of rutile, titanates and BaZrO₃ under 50 K, in r²SCAN+rVV10, PBEsol and the LDA: 6 values are off by a mean 32%, 49% and 31%, or with signs −27%, −49% and −2.7% (mark 20%). That misses.", "1/ε between undoped oxides or their axes, in r²SCAN+rVV10, PBEsol and the LDA: 20 changes are off by 23%, 24% and 26% of their mean size (mark 50%); the sign is right in 20, 20 and 20 of 20 (mark 80%). That passes. Scored again afterwards, with each polar cell's own permittivity: 20 changes are off by 24%, 26% and 26% of their mean size; the sign is right in 20, 19 and 20 of 20.", "Anatase's soft mode under strain, with no measurement on strained rutile, in r²SCAN+rVV10, PBEsol and the LDA: 3 changes are off by 113%, 121% and 62% of their mean size (mark 50%); the sign is right in 3, 3 and 3 of 3 (mark 100%). That misses.", "SrTiO₃'s permittivity between ±1 MV/cm at room temperature, from a fit that is probably extrapolated, and which of two directions in rutile a field lowers more, in r²SCAN+rVV10, PBEsol and the LDA: 1 value is off by 39%, 54% and 17%, or with signs 39%, 54% and 17% (mark 30%); the sign is right in 1, 1 and 1 of 1 (mark 100%). That misses.", "Undoped oxides' soft modes at room temperature, in r²SCAN+rVV10, PBEsol and the LDA: 11 values are off by a mean 17%, 27% and 15%, or with signs −14%, −27% and −9% (mark 15%). That misses.", "Lattice constants from rutile to RuO₂, IrO₂ and SnO₂, in r²SCAN+rVV10, PBEsol and the LDA: 6 changes are off by 10%, 17% and 16% of their mean size (mark 20%); the sign is right in 6, 6 and 6 of 6 (mark 100%). That passes.", "Undoped oxides' lattice constants at room temperature, in r²SCAN+rVV10, PBEsol and the LDA: 12 values are off by a mean 0.2%, 0.3% and 1.2%, or with signs −0.2%, −0.3% and −1.2% (mark 0.5%). That passes.", "Undoped oxides' optical permittivity, which for the first method is PBEsol's on its structure, in r²SCAN+rVV10, PBEsol and the LDA: 7 values are off by a mean 15%, 16% and 15%, or with signs 15%, 16% and 15% (mark 10%). That misses.", "Undoped oxides' gaps, mostly optical ones, in HSE06, the dielectric-dependent hybrid, r²SCAN+rVV10, PBEsol and the LDA: 18 values are off by a mean 8%, 6%, 29%, 42% and 40%, or with signs −2.6%, 3.0%, −29%, −42% and −40% (mark 10%); 11 changes are off by 38%, 20%, 38%, 48% and 43% of their mean size (mark 50%); the sign is right in 10, 11, 10, 9 and 10 of 11 (mark 80%). That passes.", "Undoped rutile TiO₂ is much too soft here. Its permittivity in r²SCAN+rVV10 is about 270 along a and 440 along c, against a measured 90 and 167 at room temperature, and 115 and 251 at 4 K (Samara and Peercy). So it probably turns polar too readily with strain or dopants. In PBEsol even the stress-free crystal distorts, by its vibration at (½, ½, ¼), which the real one doesn't.", "A ferroelectric cell's permittivity is that of one frozen domain. So a dopant or strain that makes it more polar can lower it here, and yet raise it at room temperature, by bringing the Curie point nearer. No such permittivity has a check against measurements.", "A finer k-mesh moved a soft mode's force constant by up to 0.1 eV/Å² in rutile, anatase and SrTiO₃, which is about 3% of a permittivity of 100, and 30% of one of 1,000. Equivalent axes can differ by as much. Four cases were repeated whole on finer meshes, which moved their gaps by under 1%.", "In the first 63 repeats in Quantum ESPRESSO, with other potentials, PBEsol's 1/ε differed by a median 3%. Soft crystals differed more: KTaO₃'s permittivity was about 330 here and 2,500 there, and BaO's 109 and 75.", "The learned potential slightly favours polar forms. Of the first 135 cells that were searched again from another seed, two ended lower, by 1 and 4 meV per formula unit. "], "doubts": ["Some of these results are doubtful; see the notes after them."], "static_permittivity_normal_to_the_film": {"r²SCAN+rVV10": 315, "PBEsol": 393, "LDA": 313}, "static_permittivity_along_a_b_c": {"r²SCAN+rVV10": [277, 277, 560], "PBEsol": [225, 225, 780], "LDA": [244, 244, 550]}, "mean_static_permittivity": {"r²SCAN+rVV10": 372, "PBEsol": 410, "LDA": 346}, "principal_static_permittivities": {"r²SCAN+rVV10": [218, 264, 630], "PBEsol": [183, 223, 820], "LDA": [201, 264, 570]}, "optical_permittivity_along_a_b_c": {"PBEsol on the r²SCAN+rVV10 structure": [7.24, 7.24, 8.82], "PBEsol": [7.07, 7.07, 8.71], "LDA": [7.34, 7.34, 8.9]}, "normal to the film": {"static_permittivity's_numerical_range": {"r²SCAN+rVV10": [292, 344], "PBEsol": [348, 466], "LDA": [289, 343]}, "permittivity_between_fields_of_±1_MV_per_cm": {"r²SCAN+rVV10": 269, "PBEsol": 363, "LDA": 253}, "polarisation_gained_in_each_field_uC_per_cm2": {"r²SCAN+rVV10": [23.75, 23.75], "PBEsol": [32.07, 32.07], "LDA": [22.3, 22.3]}, "energy_stored_in_each_field_J_per_cm3": {"r²SCAN+rVV10": [11.08, 11.08], "PBEsol": [12.4, 12.4], "LDA": [9.72, 9.72]}}, "soft_mode_along_a_b_c_per_cm": {"r²SCAN+rVV10": [82, 82, 82], "PBEsol": [77, 77, 71], "LDA": [93, 93, 80]}, "its_share_of_the_ions'_permittivity": {"r²SCAN+rVV10": [0.35, 0.35, 0.76], "PBEsol": [0.18, 0.18, 0.65], "LDA": [0.12, 0.12, 0.4]}, "the_cell's_lowest_and_highest_optical_vibration_per_cm": {"PBEsol": [20, 783]}, "gap_eV": {"r²SCAN+rVV10": 2.22, "PBEsol": 1.9, "LDA": 1.84, "HSE06": 3.41, "dielectric-dependent hybrid": 3.03}, "dielectric-dependent_hybrid's_share_of_exact_exchange": 0.129, "space_group": {"r²SCAN+rVV10": "C2/c", "PBEsol": "C2, barely polar", "LDA": "C2/c"}, "a_b_c_A": {"r²SCAN+rVV10": [4.616, 4.616, 2.95], "PBEsol": [4.625, 4.625, 2.939], "LDA": [4.584, 4.584, 2.916]}, "angles_deg": {"r²SCAN+rVV10": [90.6, 90.6, 90.3], "PBEsol": [90.6, 90.6, 90.3], "LDA": [90.7, 90.7, 90.3]}, "volume_per_formula_unit_A3": {"r²SCAN+rVV10": 31.42, "PBEsol": 31.43, "LDA": 30.64}, "mean_polar_shift_of_Ti_along_a_b_c_A": {"r²SCAN+rVV10": [0.0, 0.0, 0.0], "PBEsol": [0.0, 0.0, 0.0], "LDA": [0.0, 0.0, 0.0]}, "polarisation_of_the_ions'_shifts_by_formal_charges_uC_per_cm2": {"r²SCAN+rVV10": 0.0, "PBEsol": 0.1, "LDA": 0.0}, "saddles_that_it_left": {"PBEsol": ["Cm, with a vibration of 47i per cm, for a gain of 0.97 meV per formula unit", "C2/c, with a vibration of 37i per cm, for a gain of 0.11 meV per formula unit"]}, "as_a_film": {"normal_along_a_b_c": [0.48, 0.48, 0.74], "mean_stress_in_the_plane_GPa": {"r²SCAN+rVV10": 3.8, "PBEsol": 3.4, "LDA": 4.1}, "energy_over_the_stress-free_cell_meV_per_formula_unit": {"r²SCAN+rVV10": 8.0, "PBEsol": 6.8, "LDA": 8.3}}, "what_explains_them_in_r²SCAN+rVV10": {"by_element": {"Ti": {"mean_bond_A": 1.958, "shortest_bond_A": 1.897, "coordination": 5.9, "largest_shift_A": 0.09, "mean_PBEsol_born_charge_along_a_b_c_e": [6.12, 6.12, 7.63]}, "O": {"largest_shift_A": 0.01, "mean_PBEsol_born_charge_along_a_b_c_e": [-3.06, -3.06, -3.82]}}, "framework's_bonds": {"ideal": 48, "lost": 0, "new": 0}, "valence_edge": {"over_the_mean_potential_at_the_oxygen_cores_eV": 122.76, "elements'_shares": {"O": 0.96}}, "conduction_edge": {"over_the_mean_potential_at_the_oxygen_cores_eV": 124.98, "elements'_shares": {"Ti": 0.97}}}, "changes": {"from": "rutile TiO₂, as a (111) film at 0% biaxial strain", "1000 over the static permittivity normal to the film": {"r²SCAN+rVV10": 0.4, "PBEsol": 0.8, "LDA": -0.5, "methods_agree_on_the_sign": "no"}, "1000 over the mean static permittivity": {"r²SCAN+rVV10": -0.4, "PBEsol": 0.3, "LDA": -1.2, "methods_agree_on_the_sign": "too close to tell"}, "the permittivity between fields of ±1 MV/cm normal to the film": {"r²SCAN+rVV10": 15.0, "PBEsol": 28.0, "LDA": 33.0, "methods_agree_on_the_sign": "yes"}, "the gap, in eV": {"r²SCAN+rVV10": 0.01, "PBEsol": 0.03, "LDA": 0.0, "HSE06": 0.01, "dielectric-dependent hybrid": 0.03, "methods_agree_on_the_sign": "too close to tell"}}, "r²SCAN+rVV10_structure": {"cell_A": [[4.602, 4.602, -0.06], [4.63, -4.63, 0.0], [-4.588, 0.042, -5.87]], "fractional_positions": {"Ti": "0.3751 0.8645 0.7500; 0.1249 0.6145 0.2500; 0.8751 0.3855 0.7500; 0.2500 0.2365 0.5000; 0.6249 0.1355 0.2500; 0.0000 0.0000 0.0000; 0.7500 0.7635 0.5000; 0.5000 0.5000 0.0000", "O": "0.3751 0.1799 0.7504; 0.3752 0.5698 0.7501; 0.0556 0.7506 0.5016; 0.4444 0.7490 0.4984; 0.1248 0.3197 0.2499; 0.1249 0.9294 0.2496; 0.1944 0.4994 0.9984; 0.8751 0.0706 0.7504; 0.8752 0.6803 0.7501; 0.5556 0.2510 0.5016; 0.9444 0.2494 0.4984; 0.6248 0.4302 0.2499; 0.3056 0.0011 0.0016; 0.6944 0.9989 0.9984; 0.6249 0.8201 0.2496; 0.8056 0.5006 0.0016"}}, "notes_on_the_results": {"doubts": ["In r²SCAN+rVV10 and the LDA a vibration is so flat that the space group, and the directions of any tilts or polarisation, aren't settled."]}, "run_times": ["a search with the learned potential PET-MAD, 2 runs (24 atoms): 63 to 73 s each on 16 vCPUs (AMD EPYC, Intel Xeon).", "PBEsol relaxation in VASP, 8 runs (24 atoms): 252 to 1,460 s each on 16 vCPUs (AMD EPYC, Intel Xeon).", "PBEsol forces on displaced atoms in VASP, 21 runs (24 atoms): 512 to 1,351 s each on 16 vCPUs (AMD EPYC, Intel Xeon).", "r²SCAN+rVV10 relaxation in VASP, 3 runs (24 atoms): 1,328 to 1,492 s each on 16 vCPUs (AMD EPYC, Intel Xeon).", "PBEsol permittivity and Born charges by perturbation theory in VASP, 3 runs (24 atoms): 1,226 to 1,678 s each on 16 vCPUs (AMD EPYC, Intel Xeon).", "r²SCAN+rVV10 forces on displaced atoms in VASP, 6 runs (24 atoms): 644 to 1,266 s each on 16 vCPUs (AMD EPYC, Intel Xeon).", "r²SCAN+rVV10 relaxation under constant forces in VASP, 3 runs (24 atoms): 1,527 to 2,019 s each on 16 vCPUs (AMD EPYC).", "r²SCAN+rVV10 levels on a fine mesh in VASP (24 atoms): 680 s on 16 vCPUs (AMD EPYC).", "PBEsol relaxation under constant forces in VASP, 2 runs (24 atoms): 204 to 1,236 s each on 16 vCPUs (AMD EPYC).", "PBEsol levels on a fine mesh in VASP, 3 runs (24 atoms): 221 to 295 s each on 16 vCPUs (AMD EPYC).", "LDA relaxation in VASP, 2 runs (24 atoms): 513 to 877 s each on 16 vCPUs (AMD EPYC).", "LDA forces on displaced atoms in VASP, 4 runs (24 atoms): 177 to 502 s each on 16 vCPUs (AMD EPYC, Intel Xeon).", "LDA permittivity and Born charges by perturbation theory in VASP (24 atoms): 1,052 s on 16 vCPUs (AMD EPYC).", "LDA relaxation under constant forces in VASP (24 atoms): 454 s on 16 vCPUs (Intel Xeon).", "LDA levels on a fine mesh in VASP (24 atoms): 284 s on 16 vCPUs (AMD EPYC).", "HSE06 single point in VASP, 2 runs (24 atoms): 645 to 667 s each on 32 vCPUs (AMD EPYC).", "dielectric-dependent hybrid single point in VASP (24 atoms): 517 s on 32 vCPUs (AMD EPYC)."]}